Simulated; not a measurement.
{"formula": "BiWO4F", "space_group": "C2/m", "property": "effective masses", "method": {"name": "r²SCAN without spin–orbit coupling or phonons, as the bare bands' conductivity masses, averaged over each edge's carriers at 300 K", "program": "The DFT code and BoltzTraP2 26.3.1", "known_error": "Without spin–orbit coupling, masses in compounds of Tl, Pb, Bi, Po or At can be far off, and in our tests on two lead chalcogenides were about four times the measured ones or more."}, "notes": ["A carrier's mass is the harmonic mean over directions.", "The distance to the next band is the least at one k-point, among the states within 0.1 eV of the edge.", "Spin–orbit coupling on its heavy atoms can change the masses markedly.", "Coordinates of k are in the reciprocal axes of the conventional cell.", "The remaining notes are on the crystal's structure and ground state.", "With spin–orbit coupling a gap in r²SCAN is usually too narrow, so it needn't be nearer the real one than the gap without."], "values": {"electron_mass_mₑ": 2.3, "electron_masses_by_direction_mₑ": {"at 7° from a": 1.4, "along b": 2.2, "at 7° from the normal to the ab plane": 6.2}, "electron_density_of_states_mass_mₑ": 2.9, "effective_density_of_conduction_states_at_300_K_per_cm3": 1.2e+20, "conduction_bottom_at": "zone-boundary point k = (1, 0, −0.5)", "distance_to_the_next_conduction_band_eV": 0.33, "hole_mass_mₑ": 2.1, "hole_masses_by_direction_mₑ": {"at 19° from a": 1.7, "along b": 1.9, "at 19° from the normal to the ab plane": 3.2}, "hole_density_of_states_mass_mₑ": 3.1, "effective_density_of_valence_states_at_300_K_per_cm3": 1.4e+20, "valence_top_at": "near k = (0.67, 0, 0.2)", "distance_to_the_next_valence_band_eV": 0.23}, "structure": {"cell": {"a": 9.812, "b": 7.468, "c": 7.184, "beta": 107.96}, "sites": [["Bi", "4i", 0.2009, 0, 0.1318], ["W", "4i", 0.3493, 0, 0.7108], ["O", "4i", 0.25, 0, 0.4574], ["O", "4i", 0.4665, 0, 0.2572], ["O", "8j", 0.1946, 0.3103, 0.1673], ["F", "4i", 0.0105, 0, 0.8266]], "relaxed_in": "r²SCAN", "starting_structure": "a calculated one from the Alexandria database"}, "ground_state": {"method": "r²SCAN", "program": "dft", "energy_above_hull_meV_per_atom": 41, "magnetic_order": "none"}, "notes_on_the_results": {"notes": ["The remaining notes are on the crystal's structure and ground state.", "Without spin–orbit coupling, a wide gap in r²SCAN of an oxide of Bi is typically within about 10% of the measured edge of absorption."]}, "run_times": {"this_property": ["r²SCAN single point with band energies, 5 runs (14 atoms, 45 k-points): from 8 s (bands at 70 k-points) to 15 s (bands at 320 k-points) on 16 vCPUs (AMD EPYC), summing to 63 s.", "r²SCAN single point with band energies (14 atoms, 45 k-points, bands at 1 k-point): 6 s on 4 vCPUs (AMD EPYC).", "BoltzTraP2, band interpolation and Boltzmann transport (14 atoms, 5 bands, 464 irreducible k-points): 8 s on 4 vCPUs (AMD EPYC).", "Together these used 18 vCPU-minutes."]}}